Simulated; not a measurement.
{"formula": "C12H11CdN9O3", "space_group": "C2", "property": "effective masses", "method": {"name": "r²SCAN+rVV10 without spin–orbit coupling or phonons, as the bare bands' conductivity masses, averaged over each edge's carriers at 300 K", "program": "The DFT code and BoltzTraP2 26.3.1"}, "notes": ["The layers lie in the bc plane.", "A carrier's mass is the harmonic mean over directions.", "The distance to the next band is the least at one k-point, among the states within 0.1 eV of the edge.", "A density-of-states mass gives the effective density of states at 300 K, and can lie under the conductivity mass where a band isn't parabolic.", "Values are capped at 50 mₑ. A heavier mass is only rough, and the interpolation's noise can make it far too light.", "Coordinates of k are in the reciprocal axes of the conventional cell.", "The remaining notes are on the crystal's structure and ground state.", "The gap in r²SCAN+rVV10 is typically 20 to 30% too narrow, by our tests."], "caution": "Some of these results are doubtful; see the notes after them.", "structure": {"cell": {"a": 24.879, "b": 8.32, "c": 7.912, "beta": 105.01}, "sites": [["Cd", "4c", 0.1324, 0.0049, 0.2117], ["C", "4c", -0.0007, 0.6387, 0.2492], ["C", "4c", 0.0224, 0.4889, 0.2303], ["C", "4c", 0.0292, 0.7771, 0.231], ["C", "4c", 0.0538, 0.6534, 0.7095], ["C", "4c", 0.0672, 0.1322, 0.8167], ["C", "4c", 0.0731, 0.1311, 0.5305], ["C", "4c", 0.0736, 0.4832, 0.1909], ["C", "4c", 0.1003, 0.6263, 0.1746], ["C", "4c", 0.1292, 0.573, 0.6569], ["C", "4c", 0.1715, 0.4582, 0.6334], ["C", "4c", 0.2168, 0.3026, 0.1647], ["C", "4c", 0.2211, 0.8827, 0.9847], ["O", "4c", 0.0841, 0.5179, 0.7047], ["O", "4c", 0.1941, 0.8911, 0.4613], ["O", "4c", 0.2468, 0.1586, 0.6361], ["N", "4c", 0.0498, 0.1631, 0.6531], ["N", "4c", 0.078, 0.7807, 0.6698], ["N", "4c", 0.0764, 0.1161, 0.9686], ["N", "4c", 0.0786, 0.7701, 0.1958], ["N", "4c", 0.0898, 0.1137, 0.4065], ["N", "4c", 0.127, 0.7279, 0.6361], ["N", "4c", 0.1852, 0.869, 0.0537], ["N", "4c", 0.1947, 0.2156, 0.2411], ["N", "4c", 0.2383, 0.4116, 0.0855], ["H", "4c", 0.001, 0.3792, 0.2475], ["H", "4c", 0.0131, 0.8955, 0.2477], ["H", "4c", 0.0923, 0.3692, 0.1733], ["H", "4c", 0.1404, 0.6288, 0.1446], ["H", "4c", 0.1561, 0.3867, 0.5148], ["H", "4c", 0.1711, 0.8398, 0.5311], ["H", "4c", 0.1821, 0.3741, 0.7425], ["H", "4c", 0.2088, 0.5223, 0.6241], ["H", "4c", 0.217, 0.8041, 0.4298], ["H", "4c", 0.2277, 0.0691, 0.5648], ["H", "4c", 0.2417, 0.6155, 0.2467]], "relaxed_in": "r²SCAN+rVV10", "starting_structure": "a measured one from the Crystallography Open Database"}, "values": {"electron_mass_mₑ": 4.4, "electron_masses_by_direction_mₑ": {"along c": 1.7, "along b": 14, "normal to the bc plane": "over 50"}, "electron_mass_within_layers_mₑ": 3.0, "electron_density_of_states_mass_mₑ": 5.0, "effective_density_of_conduction_states_at_300_K_per_cm3": 2.8e+20, "conduction_bottom_at": "Γ", "distance_to_the_next_conduction_band_eV": 0.43, "hole_mass_mₑ": 25, "hole_masses_by_direction_mₑ": {"along c": 13, "along b": 22, "normal to the bc plane": "over 50"}, "hole_mass_within_layers_mₑ": 17, "hole_density_of_states_mass_mₑ": 11, "effective_density_of_valence_states_at_300_K_per_cm3": 9.6e+20, "valence_top_at": "zone-boundary point k = (1, 0, −0.5)", "distance_to_the_next_valence_band_eV": 0.0}, "ground_state": {"method": "r²SCAN+rVV10", "program": "dft", "energy_above_hull_meV_per_atom": 258, "magnetic_order": "none"}, "notes_on_the_results": {"notes": ["Electrons, whose edge lies at Γ: 1.66 mₑ along c, 13.5 along b and 740 normal to the bc plane, with a harmonic mean of 4.43. Within the layers the mass runs from 1.66 mₑ along c to 13.5 along b, with a harmonic mean of 2.96. Their density-of-states mass, with all bands and valleys, is 4.96 mₑ. At the edge's own wavevector, the next band lies 0.59 eV higher. Among the states within 0.1 eV of the edge, that vertical distance falls to about 0.43 eV.", "Holes, whose edge lies at the zone-boundary point k = (1, 0, −0.5): 13.4 mₑ along c, 22.5 along b and 570 normal to the bc plane, with a harmonic mean of 24.9. Within the layers the mass runs from 13.4 mₑ along c to 22.5 along b, with a harmonic mean of 16.8. Their density-of-states mass, with all bands and valleys, is 11.4 mₑ. At the edge's own wavevector, the next band lies 0.03 eV lower. Among the states within 0.1 eV of the edge, that vertical distance falls to zero.", "The remaining notes are on the crystal's structure and ground state.", "Its volume ends 7% smaller than in the measured structure from which it began. The calculation leaves out thermal and zero-point expansion."], "on_the_method": {"known_error": "We have no test on bands as narrow as its electrons' and holes', whose masses depend strongly on the functional, and whose real carriers often hop as small polarons."}}, "run_times": {"this_property": ["r²SCAN+rVV10 single point with band energies, 5 runs (72 atoms, 15 k-points): from 37 s (bands at 24 k-points) to 7.0 min (bands at 320 k-points) on 16 vCPUs (AMD EPYC), summing to 18 min.", "BoltzTraP2, band interpolation and Boltzmann transport (72 atoms, 7 bands, 193 irreducible k-points): 4 s on 4 vCPUs (AMD EPYC).", "Together these used 4.8 vCPU-hours."]}}